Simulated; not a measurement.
{"formula": "Rh2PdSn", "space_group": "Fm-3m", "property": "band gap", "method": {"name": "HSE06, without phonons or spin–orbit coupling", "program": "dft", "known_error": "In our tests HSE06 closed several narrow gaps, of up to 0.3 eV, and an optical one of 0.75 eV. A zero can also be false where the real crystal has a lower symmetry."}, "notes": ["The remaining notes are on the crystal's structure and ground state.", "The magnetic orders were compared without spin–orbit coupling, which is strong on Rh, and can change which is lowest."], "caution": "The crystal's structure or ground state is in some doubt; see the notes after the results.", "structure": {"cell": {"a": 6.281}, "sites": [["Rh", "8c", 0.25, 0.25, 0.25], ["Pd", "4a", 0, 0, 0], ["Sn", "4b", 0.5, 0.5, 0.5]], "relaxed_in": "r²SCAN", "starting_structure": "a calculated one from the Alexandria database"}, "values": {"band_gap_eV": 0.0}, "ground_state": {"method": "r²SCAN", "program": "dft", "energy_above_hull_meV_per_atom": 89, "band_gap_eV": 0.0, "band_gap_with_spin_orbit_eV": 0.0, "magnetic_order": "ferromagnetic"}, "notes_on_the_results": {"notes": ["Neither spin has a gap at the Fermi level in HSE06.", "The remaining notes are on the crystal's structure and ground state.", "DFT often gives a metal weak moments that the real one lacks, so this one's may not be real."]}, "run_times": {"this_property": ["HSE06 single point with band energies (4 atoms, 6×6×6 k-mesh, bands at 8 k-points, spin-polarised): 29 s on 16 vCPUs (Intel Xeon).", "HSE06 single point (4 atoms, 6×6×6 k-mesh, spin-polarised): 13 s on 16 vCPUs (Intel Xeon).", "Together these used 11 vCPU-minutes."]}}